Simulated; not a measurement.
{"formula": "ZnSe2O5", "space_group": "Pbcn", "property": "infrared spectrum", "method": {"name": "r²SCAN, from the harmonic vibrations at Γ and the Born charges", "program": "dft", "known_error": "In our tests of r²SCAN on 200 measured infrared and Raman lines of 41 crystals, half of the frequencies were within 1.6% and nine in ten within 7%, soft ones worst, but no intensity was compared with a measurement."}, "notes": ["By symmetry, the optical modes are 11Ag + 13B1g + 11B2g + 13B3g, seen in Raman spectra alone; 12B1u + 10B2u + 12B3u, seen in infrared spectra alone; and 11Au, seen in neither.", "Only a few kinds of bond are examined in naming a mode's motion, so it may also stretch others.", "The lines are at their harmonic, transverse frequencies. Stability away from Γ wasn't calculated. Intensities are areas, averaged over directions and for a mole of the formula as it's written. A relative one has the largest as 100, and is null where symmetry forbids the line. Brackets give the direction of the field that is absorbed. Only the main shares of the kinetic energy are given.", "The remaining notes are on the crystal's structure and ground state.", "The gap in r²SCAN is typically 20 to 30% too narrow, by our tests."], "values": {"infrared_active_lines": 34, "strongest_line_cm-1": 703, "its_intensity_km_per_mol": 960, "total_intensity_km_per_mol": 5285, "highest_polar_longitudinal_frequency_cm-1": 895, "lines": [{"frequency_cm-1": 51, "symmetry": "B1g", "relative_intensity": null, "raman_active": true, "kinetic_energy": "Se 60%, O 28%", "motion": "shifts Se₂O₅ groups"}, {"frequency_cm-1": 58, "symmetry": "B1u (∥ c)", "relative_intensity": 0, "raman_active": false, "kinetic_energy": "O 54%, Se 28%, Zn 18%"}, {"frequency_cm-1": 66, "symmetry": "B3g", "relative_intensity": null, "raman_active": true, "kinetic_energy": "Se 63%, O 20%, Zn 17%"}, {"frequency_cm-1": 70, "symmetry": "B3u (∥ a)", "relative_intensity": 1, "raman_active": false, "kinetic_energy": "Se 55%, Zn 25%, O 20%"}, {"frequency_cm-1": 91, "symmetry": "B3g", "relative_intensity": null, "raman_active": true, "kinetic_energy": "Se 52%, O 28%, Zn 20%", "motion": "shifts Se₂O₅ groups"}, {"frequency_cm-1": 91, "symmetry": "B1u (∥ c)", "relative_intensity": 0, "raman_active": false, "kinetic_energy": "O 43%, Zn 43%"}, {"frequency_cm-1": 92, "symmetry": "B3u (∥ a)", "relative_intensity": 8, "raman_active": false, "kinetic_energy": "Se 44%, Zn 31%, O 25%"}, {"frequency_cm-1": 98, "symmetry": "Ag", "relative_intensity": null, "raman_active": true, "kinetic_energy": "O 36%, Se 32%, Zn 32%"}, {"frequency_cm-1": 109, "symmetry": "B3g", "relative_intensity": null, "raman_active": true, "kinetic_energy": "Se 41%, O 36%, Zn 23%"}, {"frequency_cm-1": 110, "symmetry": "B1g", "relative_intensity": null, "raman_active": true, "kinetic_energy": "O 55%, Zn 31%"}, {"frequency_cm-1": 114, "symmetry": "Au", "relative_intensity": null, "raman_active": false, "kinetic_energy": "Se 68%, O 24%"}, {"frequency_cm-1": 116, "symmetry": "B2g", "relative_intensity": null, "raman_active": true, "kinetic_energy": "Se 48%, Zn 34%, O 17%"}, {"frequency_cm-1": 119, "symmetry": "Ag", "relative_intensity": null, "raman_active": true, "kinetic_energy": "Se 58%, O 38%", "motion": "turns Se₂O₅ groups"}, {"frequency_cm-1": 122, "symmetry": "B1g", "relative_intensity": null, "raman_active": true, "kinetic_energy": "O 49%, Se 30%, Zn 21%"}, {"frequency_cm-1": 127, "symmetry": "Au", "relative_intensity": null, "raman_active": false, "kinetic_energy": "Se 49%, O 48%"}, {"frequency_cm-1": 131, "symmetry": "B2u (∥ b)", "relative_intensity": 6, "raman_active": false, "kinetic_energy": "Zn 42%, Se 38%, O 19%"}, {"frequency_cm-1": 132, "symmetry": "B1u (∥ c)", "relative_intensity": 0, "raman_active": false, "kinetic_energy": "Se 49%, O 36%", "motion": "turns Se₂O₅ groups"}, {"frequency_cm-1": 137, "symmetry": "B2g", "relative_intensity": null, "raman_active": true, "kinetic_energy": "Se 53%, O 34%"}, {"frequency_cm-1": 142, "symmetry": "B1g", "relative_intensity": null, "raman_active": true, "kinetic_energy": "O 39%, Se 31%, Zn 30%"}, {"frequency_cm-1": 144, "symmetry": "B3u (∥ a)", "relative_intensity": 0, "raman_active": false, "kinetic_energy": "Zn 42%, Se 39%, O 18%"}, {"frequency_cm-1": 148, "symmetry": "Ag", "relative_intensity": null, "raman_active": true, "kinetic_energy": "Zn 50%, O 34%, Se 16%"}, {"frequency_cm-1": 153, "symmetry": "B1u (∥ c)", "relative_intensity": 6, "raman_active": false, "kinetic_energy": "Se 51%, O 43%", "motion": "turns Se₂O₅ groups"}, {"frequency_cm-1": 156, "symmetry": "B3g", "relative_intensity": null, "raman_active": true, "kinetic_energy": "O 60%, Se 31%", "motion": "bends Se₂O₅ groups"}, {"frequency_cm-1": 160, "symmetry": "B1g", "relative_intensity": null, "raman_active": true, "kinetic_energy": "Se 59%, O 25%, Zn 16%"}, {"frequency_cm-1": 161, "symmetry": "B3g", "relative_intensity": null, "raman_active": true, "kinetic_energy": "O 37%, Zn 35%, Se 28%"}, {"frequency_cm-1": 163, "symmetry": "Au", "relative_intensity": null, "raman_active": false, "kinetic_energy": "Zn 70%, O 17%"}, {"frequency_cm-1": 165, "symmetry": "B3u (∥ a)", "relative_intensity": 0, "raman_active": false, "kinetic_energy": "O 81%"}, {"frequency_cm-1": 166, "symmetry": "B2u (∥ b)", "relative_intensity": 4, "raman_active": false, "kinetic_energy": "O 47%, Se 41%"}, {"frequency_cm-1": 170, "symmetry": "B2g", "relative_intensity": null, "raman_active": true, "kinetic_energy": "Zn 41%, Se 37%, O 22%"}, {"frequency_cm-1": 177, "symmetry": "B1u (∥ c)", "relative_intensity": 10, "raman_active": false, "kinetic_energy": "O 46%, Zn 44%"}, {"frequency_cm-1": 180, "symmetry": "B2u (∥ b)", "relative_intensity": 0, "raman_active": false, "kinetic_energy": "O 66%, Se 33%", "motion": "bends Se₂O₅ groups"}, {"frequency_cm-1": 180, "symmetry": "B2g", "relative_intensity": null, "raman_active": true, "kinetic_energy": "O 80%, Se 19%", "motion": "bends Se₂O₅ groups"}, {"frequency_cm-1": 183, "symmetry": "B1g", "relative_intensity": null, "raman_active": true, "kinetic_energy": "O 60%, Zn 28%"}, {"frequency_cm-1": 189, "symmetry": "Au", "relative_intensity": null, "raman_active": false, "kinetic_energy": "Se 47%, O 43%", "motion": "bends Se₂O₅ groups"}, {"frequency_cm-1": 192, "symmetry": "B3g", "relative_intensity": null, "raman_active": true, "kinetic_energy": "O 76%", "motion": "turns Se₂O₅ groups"}, {"frequency_cm-1": 195, "symmetry": "Ag", "relative_intensity": null, "raman_active": true, "kinetic_energy": "Se 49%, O 39%"}, {"frequency_cm-1": 200, "symmetry": "B3u (∥ a)", "relative_intensity": 5, "raman_active": false, "kinetic_energy": "O 43%, Zn 30%, Se 26%"}, {"frequency_cm-1": 210, "symmetry": "B1u (∥ c)", "relative_intensity": 0, "raman_active": false, "kinetic_energy": "O 40%, Zn 40%, Se 20%"}, {"frequency_cm-1": 211, "symmetry": "B3g", "relative_intensity": null, "raman_active": true, "kinetic_energy": "Zn 73%, O 23%"}, {"frequency_cm-1": 212, "symmetry": "B3u (∥ a)", "relative_intensity": 10, "raman_active": false, "kinetic_energy": "O 69%, Zn 24%", "motion": "turns Se₂O₅ groups"}, {"frequency_cm-1": 217, "symmetry": "B2g", "relative_intensity": null, "raman_active": true, "kinetic_energy": "O 59%, Se 33%", "motion": "bends Se₂O₅ groups"}, {"frequency_cm-1": 222, "symmetry": "B2u (∥ b)", "relative_intensity": 18, "raman_active": false, "kinetic_energy": "O 46%, Se 32%, Zn 22%", "motion": "bends Se₂O₅ groups"}, {"frequency_cm-1": 235, "symmetry": "B1g", "relative_intensity": null, "raman_active": true, "kinetic_energy": "Zn 55%, Se 29%, O 17%", "motion": "stretches Zn–O"}, {"frequency_cm-1": 236, "symmetry": "Ag", "relative_intensity": null, "raman_active": true, "kinetic_energy": "O 59%, Se 39%", "motion": "bends Se₂O₅ groups"}, {"frequency_cm-1": 246, "symmetry": "Au", "relative_intensity": null, "raman_active": false, "kinetic_energy": "O 85%", "motion": "bends Se₂O₅ groups"}, {"frequency_cm-1": 272, "symmetry": "B1u (∥ c)", "relative_intensity": 2, "raman_active": false, "kinetic_energy": "O 87%", "motion": "bends Se₂O₅ groups"}, {"frequency_cm-1": 273, "symmetry": "B1g", "relative_intensity": null, "raman_active": true, "kinetic_energy": "O 89%", "motion": "bends Se₂O₅ groups"}, {"frequency_cm-1": 281, "symmetry": "B3u (∥ a)", "relative_intensity": 5, "raman_active": false, "kinetic_energy": "O 83%", "motion": "bends Se₂O₅ groups"}, {"frequency_cm-1": 289, "symmetry": "B3g", "relative_intensity": null, "raman_active": true, "kinetic_energy": "O 85%", "motion": "bends Se₂O₅ groups"}, {"frequency_cm-1": 303, "symmetry": "Ag", "relative_intensity": null, "raman_active": true, "kinetic_energy": "O 72%, Se 28%", "motion": "bends Se₂O₅ groups"}, {"frequency_cm-1": 313, "symmetry": "B2g", "relative_intensity": null, "raman_active": true, "kinetic_energy": "O 59%, Se 39%", "motion": "bends Se₂O₅ groups"}, {"frequency_cm-1": 318, "symmetry": "Au", "relative_intensity": null, "raman_active": false, "kinetic_energy": "O 59%, Se 40%", "motion": "bends Se₂O₅ groups"}, {"frequency_cm-1": 341, "symmetry": "B2u (∥ b)", "relative_intensity": 1, "raman_active": false, "kinetic_energy": "O 63%, Se 37%", "motion": "bends Se₂O₅ groups"}, {"frequency_cm-1": 358, "symmetry": "Ag", "relative_intensity": null, "raman_active": true, "kinetic_energy": "O 81%, Se 19%", "motion": "bends Se₂O₅ groups"}, {"frequency_cm-1": 363, "symmetry": "B3u (∥ a)", "relative_intensity": 52, "raman_active": false, "kinetic_energy": "O 83%, Se 16%", "motion": "bends Se₂O₅ groups"}, {"frequency_cm-1": 372, "symmetry": "B3g", "relative_intensity": null, "raman_active": true, "kinetic_energy": "O 79%, Se 17%", "motion": "bends Se₂O₅ groups"}, {"frequency_cm-1": 374, "symmetry": "Au", "relative_intensity": null, "raman_active": false, "kinetic_energy": "O 85%", "motion": "bends Se₂O₅ groups"}, {"frequency_cm-1": 380, "symmetry": "B1g", "relative_intensity": null, "raman_active": true, "kinetic_energy": "O 91%", "motion": "bends Se₂O₅ groups"}, {"frequency_cm-1": 390, "symmetry": "B1u (∥ c)", "relative_intensity": 21, "raman_active": false, "kinetic_energy": "O 87%", "motion": "bends Se₂O₅ groups"}, {"frequency_cm-1": 409, "symmetry": "B2g", "relative_intensity": null, "raman_active": true, "kinetic_energy": "O 88%", "motion": "bends Se₂O₅ groups"}, {"frequency_cm-1": 418, "symmetry": "B1u (∥ c)", "relative_intensity": 56, "raman_active": false, "kinetic_energy": "O 82%, Se 16%", "motion": "bends Se₂O₅ groups"}, {"frequency_cm-1": 425, "symmetry": "B3u (∥ a)", "relative_intensity": 10, "raman_active": false, "kinetic_energy": "O 89%", "motion": "bends Se₂O₅ groups"}, {"frequency_cm-1": 430, "symmetry": "B2u (∥ b)", "relative_intensity": 4, "raman_active": false, "kinetic_energy": "O 92%", "motion": "bends Se₂O₅ groups"}, {"frequency_cm-1": 435, "symmetry": "Ag", "relative_intensity": null, "raman_active": true, "kinetic_energy": "O 85%", "motion": "bends Se₂O₅ groups"}, {"frequency_cm-1": 438, "symmetry": "B2g", "relative_intensity": null, "raman_active": true, "kinetic_energy": "O 86%", "motion": "bends Se₂O₅ groups"}, {"frequency_cm-1": 440, "symmetry": "B2u (∥ b)", "relative_intensity": 0, "raman_active": false, "kinetic_energy": "O 92%", "motion": "bends Se₂O₅ groups"}, {"frequency_cm-1": 445, "symmetry": "B3g", "relative_intensity": null, "raman_active": true, "kinetic_energy": "O 89%", "motion": "bends Se₂O₅ groups"}, {"frequency_cm-1": 447, "symmetry": "B1g", "relative_intensity": null, "raman_active": true, "kinetic_energy": "O 86%", "motion": "bends Se₂O₅ groups"}, {"frequency_cm-1": 448, "symmetry": "Au", "relative_intensity": null, "raman_active": false, "kinetic_energy": "O 86%", "motion": "bends Se₂O₅ groups"}, {"frequency_cm-1": 495, "symmetry": "B3u (∥ a)", "relative_intensity": 66, "raman_active": false, "kinetic_energy": "O 92%", "motion": "stretches Se–O antisymmetrically"}, {"frequency_cm-1": 500, "symmetry": "Ag", "relative_intensity": null, "raman_active": true, "kinetic_energy": "O 85%, Se 15%", "motion": "stretches Se–O symmetrically"}, {"frequency_cm-1": 501, "symmetry": "B2g", "relative_intensity": null, "raman_active": true, "kinetic_energy": "O 83%, Se 17%", "motion": "stretches Se–O symmetrically"}, {"frequency_cm-1": 505, "symmetry": "B2u (∥ b)", "relative_intensity": 18, "raman_active": false, "kinetic_energy": "O 83%, Se 17%", "motion": "stretches Se–O symmetrically"}, {"frequency_cm-1": 516, "symmetry": "B3g", "relative_intensity": null, "raman_active": true, "kinetic_energy": "O 94%", "motion": "stretches Se–O antisymmetrically"}, {"frequency_cm-1": 519, "symmetry": "Au", "relative_intensity": null, "raman_active": false, "kinetic_energy": "O 85%", "motion": "stretches Se–O symmetrically"}, {"frequency_cm-1": 541, "symmetry": "B1g", "relative_intensity": null, "raman_active": true, "kinetic_energy": "O 89%", "motion": "stretches Se–O antisymmetrically"}, {"frequency_cm-1": 552, "symmetry": "B1u (∥ c)", "relative_intensity": 31, "raman_active": false, "kinetic_energy": "O 85%", "motion": "stretches Se–O antisymmetrically"}, {"frequency_cm-1": 703, "symmetry": "B2u (∥ b)", "relative_intensity": 100, "raman_active": false, "kinetic_energy": "O 79%, Se 21%", "motion": "stretches Se–O antisymmetrically"}, {"frequency_cm-1": 708, "symmetry": "B1u (∥ c)", "relative_intensity": 3, "raman_active": false, "kinetic_energy": "O 81%, Se 19%", "motion": "stretches Se–O antisymmetrically"}, {"frequency_cm-1": 715, "symmetry": "B3u (∥ a)", "relative_intensity": 46, "raman_active": false, "kinetic_energy": "O 81%, Se 19%", "motion": "stretches Se–O antisymmetrically"}, {"frequency_cm-1": 731, "symmetry": "B3g", "relative_intensity": null, "raman_active": true, "kinetic_energy": "O 83%, Se 17%", "motion": "stretches Se–O antisymmetrically"}, {"frequency_cm-1": 753, "symmetry": "Au", "relative_intensity": null, "raman_active": false, "kinetic_energy": "O 82%, Se 18%", "motion": "stretches Se–O"}, {"frequency_cm-1": 762, "symmetry": "Ag", "relative_intensity": null, "raman_active": true, "kinetic_energy": "O 82%, Se 18%", "motion": "stretches Se–O antisymmetrically"}, {"frequency_cm-1": 774, "symmetry": "B1g", "relative_intensity": null, "raman_active": true, "kinetic_energy": "O 84%, Se 16%", "motion": "stretches Se–O antisymmetrically"}, {"frequency_cm-1": 806, "symmetry": "Au", "relative_intensity": null, "raman_active": false, "kinetic_energy": "O 87%", "motion": "stretches Se–O"}, {"frequency_cm-1": 807, "symmetry": "B1u (∥ c)", "relative_intensity": 24, "raman_active": false, "kinetic_energy": "O 88%", "motion": "stretches Se–O symmetrically"}, {"frequency_cm-1": 809, "symmetry": "B1g", "relative_intensity": null, "raman_active": true, "kinetic_energy": "O 89%", "motion": "stretches Se–O symmetrically"}, {"frequency_cm-1": 831, "symmetry": "B3u (∥ a)", "relative_intensity": 6, "raman_active": false, "kinetic_energy": "O 88%", "motion": "stretches Se–O"}, {"frequency_cm-1": 832, "symmetry": "B2g", "relative_intensity": null, "raman_active": true, "kinetic_energy": "O 88%", "motion": "stretches Se–O"}, {"frequency_cm-1": 843, "symmetry": "Ag", "relative_intensity": null, "raman_active": true, "kinetic_energy": "O 89%", "motion": "stretches Se–O symmetrically"}, {"frequency_cm-1": 843, "symmetry": "B3g", "relative_intensity": null, "raman_active": true, "kinetic_energy": "O 90%", "motion": "stretches Se–O"}, {"frequency_cm-1": 852, "symmetry": "B2u (∥ b)", "relative_intensity": 33, "raman_active": false, "kinetic_energy": "O 87%", "motion": "stretches Se–O"}, {"frequency_cm-1": 895, "symmetry": "B2g", "relative_intensity": null, "raman_active": true, "kinetic_energy": "O 84%, Se 16%", "motion": "stretches Se–O"}]}, "structure": {"cell": {"a": 6.801, "b": 10.436, "c": 6.055}, "sites": [["Zn", "4c", 0, 0.0597, 0.25], ["Se", "8d", 0.1319, 0.3453, 0.0296], ["O", "4c", 0, 0.4309, 0.25], ["O", "8d", 0.1579, 0.0668, 0.5448], ["O", "8d", 0.1951, 0.2097, 0.1569]], "relaxed_in": "r²SCAN", "starting_structure": "a calculated one from the Materials Project"}, "ground_state": {"method": "r²SCAN", "program": "dft", "energy_above_hull_meV_per_atom": 0, "magnetic_order": "none"}, "notes_on_the_results": {"notes": ["The Born charges, as means over directions and each element's atoms, are 2.70 for Zn, 3.16 for Se and −1.80 for O. A line's dipole needn't follow from the mean Born charges, since their principal values run from 1.93 to 4.41 for Se and from −4.10 to −0.64 for O."]}, "run_times": {"this_property": ["r²SCAN DFPT Γ-point phonons, permittivity and Born charges with their ground state (32 atoms, 24 k-points, further k-points of its own for the field's response): 1.7 min on 16 vCPUs (AMD EPYC)."]}}